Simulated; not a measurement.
{"formula": "BaRe2O8", "space_group": "P-3m1", "property": "refractive index and optical absorption", "method": {"name": "r²SCAN+rVV10 by independent particles, moved to HSE06's gap, without excitons, local fields, phonons or spin–orbit coupling", "program": "dft", "known_error": "In our tests on 54 crystals with direct gaps over 1.2 eV, it missed the refractive index measured below the gap by 3% on average, while Abbe numbers were about a quarter too high, and absorption near the edge was often only half the measured."}, "notes": ["Local fields would lower the index and the absorption most for light polarised perpendicular to its layers. In our tests on four layered semiconductors, that index less the one within the layers was 0.2 to 0.6 too high, so a large birefringence may be half the real one, and a small one many times too small or of the wrong sign.", "The onsets share the error of HSE06's gap. In our tests on 35 oxides of early transition metals to which it gave over 4 eV, HSE06's gap was always wider than the measured one, mostly an edge of absorption, by 1.0 eV on average.", "The remaining notes are on the crystal's structure and ground state.", "The gap in r²SCAN+rVV10 is typically 20 to 30% too narrow, by our tests."], "caution": "The crystal's structure or ground state is in some doubt; see the notes after the results.", "structure": {"cell": {"a": 6.796, "c": 4.848}, "sites": [["Ba", "1a", 0, 0, 0], ["Re", "2d", "1/3", "2/3", 0.3945], ["O", "2d", "1/3", "2/3", 0.7479], ["O", "6i", 0.1934, 0.8066, 0.2842]], "relaxed_in": "r²SCAN+rVV10", "starting_structure": "a calculated one, made by putting other elements into a structure from the Materials Project or the Crystallography Open Database and relaxing it with the learned potential PET-OMat"}, "values": {"refractive_index_at_long_wavelengths": 1.88, "electronic_permittivity": 3.54, "refractive_index_at_589_nm": 1.92, "birefringence_at_long_wavelengths": 0.002, "birefringence_at_589_nm": 0.001, "abbe_number": 31, "onset_of_direct_absorption_at_1_per_μm_eV": 5.48, "onset_above_band_gap_eV": 0.01, "onset_of_direct_absorption_at_10_per_μm_eV": 5.65, "direct_absorption_at_589_nm_per_μm": 0, "efficiency_of_an_ideal_solar_cell_0.5_μm_thick_by_direct_absorption_percent": 0.0}, "ground_state": {"method": "r²SCAN+rVV10", "program": "dft", "energy_above_hull_meV_per_atom": 54, "magnetic_order": "none"}, "notes_on_the_results": {"notes": ["Every transition is moved up by 1.08 eV, which makes the least direct gap 5.48 eV, as in HSE06. That is also its band gap.", "The transition across r²SCAN+rVV10's least direct gap, at A, is allowed: its Kane energy 2|p|²/m is 1.11 eV, as a mean over polarisations (0.68 across c and 2.0 along c). Several states lie at each end, and the Kane energy is summed over those at one end.", "Up to 12 eV, the mean ε₂, smoothed by 0.1 eV, has peaks of 6.5 at 6.7 eV, 4.1 at 8.2 eV, 6.0 at 10.0 eV and 4.0 at 11.5 eV.", "The remaining notes are on the crystal's structure and ground state.", "The crystal's relaxation moved far from the starting structure.", "The crystal lies 54 meV per atom above another structure of this formula, one built by analogy with a form of PbRe₂O₈, in space group P31m."]}, "run_times": {"this_property": ["HSE06 single point with band energies (11 atoms, 36 k-points, bands at 3 k-points): 13 s on 16 vCPUs (AMD EPYC).", "r²SCAN+rVV10 single point with independent-particle optics (11 atoms, 96 k-points, 99 bands, k·p interpolation between the k-points): 31 s on 4 vCPUs (AMD EPYC).", "r²SCAN+rVV10 single point with independent-particle optics (11 atoms, 96 k-points, 1 k-point for the optics, 37 empty bands): 15 s on 4 vCPUs (AMD EPYC).", "Together these used 6.5 vCPU-minutes."]}}